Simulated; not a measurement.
{"formula": "BaAu11Si", "space_group": "C2/m", "property": "electric field gradients and quadrupole couplings", "method": {"name": "r²SCAN", "program": "dft", "known_error": "These runs use's own PAW data, which differ from the ground state's."}, "notes": ["The gradients are for atoms at rest. Vzz is the tensor's principal value of largest size. A coupling is the size of eQVzz/h, for the isotope's tabulated quadrupole moment Q (Stone, IAEA, INDC(NDS)-0833, 2021). A site's number counts its element's sites in the structure's order.", "Spin–orbit coupling is left out, which can move the gradients at and beside Au. In our tests it moved some heavy elements' by next to nothing, and Bi's in Bi₂Se₃ by over half."], "caution": "Some of these results are doubtful; see the notes after them.", "values": {"sites": {"Ba": {"Vzz_1e21_V_per_m2": -1.25, "asymmetry": 0.6, "isotope": "137Ba", "quadrupole_coupling_size_MHz": 7.15, "highest_NQR_line_MHz": 3.79}, "Au1": {"Vzz_1e21_V_per_m2": -16.5, "asymmetry": 0.8, "Vzz_axis": "along b", "isotope": "197Au", "quadrupole_coupling_size_MHz": 218, "highest_NQR_line_MHz": 120}, "Au2": {"Vzz_1e21_V_per_m2": 24.3, "asymmetry": 0.48, "Vzz_axis": "at 69° to its shortest bond (to Au)", "isotope": "197Au", "quadrupole_coupling_size_MHz": 322, "highest_NQR_line_MHz": 167}, "Au3": {"Vzz_1e21_V_per_m2": -15.1, "asymmetry": 0.43, "Vzz_axis": "at 33° to its shortest bond (to Si)", "isotope": "197Au", "quadrupole_coupling_size_MHz": 199, "highest_NQR_line_MHz": 103}, "Au4": {"Vzz_1e21_V_per_m2": -13.9, "asymmetry": 0.87, "Vzz_axis": "at 26° to its shortest bond (to Au)", "isotope": "197Au", "quadrupole_coupling_size_MHz": 184, "highest_NQR_line_MHz": 103}, "Si": {"Vzz_1e21_V_per_m2": -4.27, "asymmetry": 0.64}}}, "structure": {"cell": {"a": 5.527, "b": 13.224, "c": 7.153, "beta": 103.96}, "sites": [["Ba", "2a", 0, 0, 0], ["Au", "2c", 0, 0, 0.5], ["Au", "4e", 0.25, 0.25, 0], ["Au", "8j", 0.0637, 0.3913, 0.2375], ["Au", "8j", 0.12, 0.1837, 0.3479], ["Si", "2d", 0, 0.5, 0.5]], "relaxed_in": "r²SCAN", "starting_structure": "a guess, made by putting other elements into a known structure and scaling its cell"}, "ground_state": {"method": "r²SCAN", "program": "dft", "energy_above_hull_meV_per_atom": 45, "magnetic_order": "none"}, "notes_on_the_results": {"notes": ["By Löwdin's projections in the DFT code, Au1's d orbitals hold 9.69 electrons, and dxy + dx²−y² − (dxz + dyz)/2 − dz² is 0.00, with z along the axis of Vzz; Au2's d orbitals hold 9.73 electrons, and dxy + dx²−y² − (dxz + dyz)/2 − dz² is −0.01, with z along the axis of Vzz; Au3's d orbitals hold 9.69 electrons, and dxy + dx²−y² − (dxz + dyz)/2 − dz² is +0.07, with z along the axis of Vzz. These counts move charge from anions to cations, so they compare only between sites with like neighbours, and to about 0.03 electron. A positive imbalance makes Vzz more positive, but uneven p orbitals, which aren't counted, often outweigh it.", "The gradient at Au1, Au2, Au3 and Au4 is less sure than the known error says. Those of linear gold(I) were 11 to 38% too small, and those of square-planar gold(III) up to 1.9 mm/s off, most of all where the measured one is near zero.", "At Ba and Si, a coarser mesh of k-points may change the gradient by up to a quarter, or by 0.04 × 10²¹ V/m² where it is small.", "Where the asymmetry is near 1, Vzz's sign and axis say little."]}, "run_times": {"this_property": ["r²SCAN single point with electric field gradients (13 atoms, 756 k-points): 2.5 min on 16 vCPUs (Intel Xeon).", "r²SCAN single point with electric field gradients on a coarser k-mesh as a check (13 atoms, 375 k-points): 70 s on 4 vCPUs (Intel Xeon).", "r²SCAN single point (13 atoms, 375 k-points): 24 s on 16 vCPUs (Intel Xeon).", "Together these used 52 vCPU-minutes."]}}